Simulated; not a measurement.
{"formula": "KYbW2O8", "space_group": "C2/c", "property": "refractive index and optical absorption", "method": {"name": "r²SCAN by independent particles, moved to HSE06's gap, without excitons, local fields, phonons or spin–orbit coupling", "program": "dft", "known_error": "We have no test on compounds of ytterbium, and in our tests on 54 other crystals with direct gaps over 1.2 eV, it missed the refractive index measured below the gap by 3% on average."}, "notes": ["Spin–orbit coupling, which is left out, splits a partly filled f shell, and may change the gap and this spectrum markedly.", "The onsets share the error of HSE06's gap. We have no test on such magnets, and in our tests on 44 magnetic insulators of 3d metals HSE06 missed the measured gap by 0.7 eV on average.", "Coordinates of k are in the reciprocal axes of the conventional cell.", "The remaining notes are on the crystal's structure and ground state.", "r²SCAN binds trivalent Yb too weakly, by about 0.6 eV for each Yb atom beyond its usual error, and divalent YbCl₂ by 0.4, in our tests against measurement. It also puts Yb's filled 4f levels too high, which narrows the gap of a compound of divalent Yb or closes it.", "Beside the open 4f shell of trivalent Ce, Eu or Yb, the gap in r²SCAN usually opens at the 4f levels, and was 4 to 8 times too narrow in our tests on five oxides.", "With spin–orbit coupling a gap in r²SCAN is usually too narrow, so it needn't be nearer the real one than the gap without.", "r²SCAN can choose the wrong magnetic order, or give one to a crystal that really has none."], "caution": "Some of these results are doubtful; see the notes after them.", "structure": {"cell": {"a": 10.635, "b": 10.266, "c": 7.493, "beta": 130.8}, "sites": [["K", "4e", 0, 0.2011, 0.25], ["Yb", "4e", 0, 0.7729, 0.25], ["W", "8f", 0.1978, 0.4998, 0.2348], ["O", "8f", 0.0221, 0.3907, 0.9672], ["O", "8f", 0.1255, 0.0837, 0.689], ["O", "8f", 0.1917, 0.4243, 0.4439], ["O", "8f", 0.221, 0.1578, 0.123]], "relaxed_in": "r²SCAN", "starting_structure": "a measured one from the Crystallography Open Database"}, "values": {"refractive_index_at_long_wavelengths": 1.91, "electronic_permittivity": 3.65, "refractive_index_at_589_nm": 1.93, "refractive_index_at_589_nm_by_polarisation": {"at 63° from c": 1.91, "at 22° from a": 1.94, "along b": 1.96}, "birefringence_at_long_wavelengths": 0.048, "birefringence_at_589_nm": 0.051, "abbe_number": 57, "onset_of_direct_absorption_at_1_per_μm_eV": 4.74, "onset_above_band_gap_eV": 0.01, "onset_of_direct_absorption_at_10_per_μm_eV": 7.95, "direct_absorption_at_589_nm_per_μm": 0, "efficiency_of_an_ideal_solar_cell_0.5_μm_thick_by_direct_absorption_percent": 0.0}, "measured": ["Measured: refractive index 2.021 (monoclinic, single crystal, at 633 nm, least principal value).", "Measured: refractive index 2.112 (monoclinic, single crystal, at 633 nm, greatest principal value).", "Measured: refractive index 2.065 (monoclinic, single crystal, at 633 nm, middle principal value)."], "ground_state": {"method": "r²SCAN", "program": "dft", "energy_above_hull_meV_per_atom": 0, "magnetic_order": "ferromagnetic", "kind_of_order_is_decided_in_this_method": false}, "notes_on_the_results": {"notes": ["The shift to HSE06's gap, of 3.80 eV, is probably set by d or f levels. It would then be false for the other transitions, and this spectrum far from the real one.", "Every transition is moved up by 3.80 eV, which makes the least direct gap 4.72 eV, as in HSE06. That is also its band gap.", "The transition across r²SCAN's least direct gap, at a point near k = (0.16, 0, −0.17), is forbidden or nearly so: its Kane energy 2|p|²/m is under 0.01 eV. No transition at that point up to 3.0 eV higher has a mean Kane energy of 1 eV.", "Some polarisation reaches 1 per μm at 4.72 eV, and at 4.81 eV all of them do, a spread of 0.08 eV. The first polarisation lies at 64° from c and the last at 21° from a, 88° apart.", "Up to 12 eV, the mean ε₂, smoothed by 0.1 eV, has peaks of 0.40 at 5.4 eV and 7.5 at 9.1 eV.", "The shift exceeds the gap that it corrects, so the strength of the absorption near the edge is uncertain. Where that absorption is strong, the index is uncertain too, even at long wavelengths. In a magnet one shift for all transitions is crude, and those within an ion's own shell, which colour many such crystals, are missing. If p, d or f levels of W form a band edge, spin–orbit coupling mixes them, which can brighten a weak or forbidden transition, though not one that parity forbids, and can shrink the spread between polarisations. r²SCAN misplaces the f levels of Yb, so the transitions from or to them are unreliable.", "The remaining notes are on the crystal's structure and ground state.", "The magnetic order is undecided, since the lowest states are too close to rank with confidence.", "The gap depends on the order: in r²SCAN and on the same k-points, another state, with opposed spins and no net moment, has a gap that is 0.08 eV wider.", "The magnetic order is in doubt, since the runs that ranked the orders may have filled the orbitals differently."]}, "run_times": {"this_property": ["HSE06 single point with band energies (24 atoms, 3×3×3 k-mesh, bands at 7 k-points, spin-polarised): 6.8 min on 16 vCPUs (AMD EPYC).", "r²SCAN single point with independent-particle optics, with its SCF unconverged (24 atoms, 128 k-points, 99 empty bands, spin-polarised): 4.0 min on 16 vCPUs (AMD EPYC).", "r²SCAN single point with independent-particle optics, 2 runs (24 atoms, 128 k-points, spin-polarised): 5.5 min (1 k-point for the optics, 61 empty bands) and 18 min (99 empty bands, k·p interpolation between the k-points) on 16 vCPUs (AMD EPYC).", "Together these used 9.3 vCPU-hours."]}}